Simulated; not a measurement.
{"formula": "Rb2CuRhBr6", "space_group": "P-3m1", "property": "electric field gradients and quadrupole couplings", "method": {"name": "r²SCAN+rVV10", "program": "dft", "known_error": "In our tests on 74 crystals, 83 quadrupole couplings of various elements lay typically 10% from the measured ones, and within 25% four times in five, though small ones can be far off."}, "notes": ["The gradients are for atoms at rest. Vzz is the tensor's principal value of largest size. A coupling is the size of eQVzz/h, for the isotope's tabulated quadrupole moment Q (Stone, IAEA, INDC(NDS)-0833, 2021).", "The remaining notes are on the crystal's structure and ground state.", "r²SCAN binds monovalent Cu in halides too weakly against divalent Cu and the metal, by 0.3 to 0.5 eV for each Cu atom in our tests against measurement. So it makes the real CuCl, CuBr and CuI unstable, and halides with less Cu too stable.", "r²SCAN+rVV10 puts Cu's and Ag's filled d levels too high, so such a compound's gap is typically 1 to 2 eV too narrow, and can close."], "values": {"sites": {"Rb": {"Vzz_1e21_V_per_m2": 1.96, "asymmetry": 0.0, "isotope": "87Rb", "quadrupole_coupling_size_MHz": 6.31, "highest_NQR_line_MHz": 3.16}, "Cu": {"Vzz_1e21_V_per_m2": 2.09, "asymmetry": 0.0, "Vzz_axis": "along c", "isotope": "63Cu", "quadrupole_coupling_size_MHz": 11.1, "highest_NQR_line_MHz": 5.57}, "Rh": {"Vzz_1e21_V_per_m2": 1.94, "asymmetry": 0.0}, "Br": {"Vzz_1e21_V_per_m2": 34.8, "asymmetry": 0.33, "isotope": "79Br", "quadrupole_coupling_size_MHz": 260, "highest_NQR_line_MHz": 132}}}, "structure": {"cell": {"a": 7.255, "c": 6.175}, "sites": [["Rb", "2d", "1/3", "2/3", 0.2602], ["Cu", "1a", 0, 0, 0], ["Rh", "1b", 0, 0, 0.5], ["Br", "6i", 0.1634, 0.8366, 0.7349]], "relaxed_in": "r²SCAN+rVV10", "starting_structure": "a calculated one, made by putting other elements into a structure from the Materials Project or the Crystallography Open Database and relaxing it with the learned potential PET-OMat"}, "ground_state": {"method": "r²SCAN+rVV10", "program": "dft", "energy_above_hull_meV_per_atom": 19, "magnetic_order": "none"}, "notes_on_the_results": {"notes": ["By Löwdin's projections, Cu's d orbitals hold 9.85 electrons, and dxy + dx²−y² − (dxz + dyz)/2 − dz² is +0.05, with z along the axis of Vzz. These counts move charge from anions to cations, so they compare only between sites with like neighbours, and to about 0.03 electron. A positive imbalance makes Vzz more positive, but uneven p orbitals, which aren't counted, often outweigh it."]}, "run_times": {"this_property": ["r²SCAN+rVV10 single point with electric field gradients (10 atoms, 150 k-points): 32 s on 4 vCPUs (Intel Xeon).", "r²SCAN+rVV10 single point (10 atoms, 150 k-points): 36 s on 4 vCPUs (Intel Xeon).", "Together these used 4.5 vCPU-minutes."]}}